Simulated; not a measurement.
{"fragment": "CH2CH2I", "formula": "C2H4I", "covered_by": "Cl*, 6 in the cell, or 5.9 a nm²", "face": "Ru(0001)", "about": "Part of a network of reactions for the thermal atomic layer deposition of Ru on itself. The slab was cut from the crystal at rev-vdW-DF2's lattice (a = 2.711, c = 4.276 Å), and is 6.4 Å thick, with its lowest 50% of atoms held. In rev-vdW-DF2's tests of this slab with Cl, CO and an adatom, a finer k-mesh than the energies' moved an energy of adsorption by up to 0.01 eV (0.5%), a wider cell (where the site was the same) by 0.01 eV (0.6%), and more held layers by 0.07 eV (3.3%), where the percentages are of those energies' mean size.", "method": "Plane-wave PAW DFT in our DFT code. rev-vdW-DF2 made the structures and vibrations, from starts that learned potentials proposed, and r²SCAN+rVV10, optB88-vdW and RPBE are single points on those structures. optB88-vdW is close kin to rev-vdW-DF2, so their agreement shows little. RPBE has no dispersion, so it binds large fragments too weakly, to the slab and to each other. A star marks what is adsorbed. Energies are electronic, with no zero-point energy unless they say so. PET-MAD ran with D3 dispersion. The slab is Ru64, with its lowest 32 atoms held, in a cell of 1.02 nm² by 22.5 Å, with a dipole correction. Its k-mesh is 2×2 shifted for structures and 3×3 shifted for energies, which are extrapolated from a Gaussian smearing of 0.2 eV. Each energy had a search for lower electronic states. rev-vdW-DF2's also tested for a magnet, and the other methods have spin only where it found one. In a bond or a structure the slab's atoms are marked (s) and the layer's (l), and z is from the slab's highest atom under the layer alone. Atoms count as bonded within 1.22 times the sum of their covalent radii plus 0.1 Å, and hollows of different stacking aren't told apart. Wavenumbers are with the slab held still, so by the reduced mass the stretch of a bond to one of its atoms is too low, by up to about half where that atom is much the lighter. The layer is held still too, so the stretch of a heavy atom's bond to one of its light atoms can be several times too low. The layer's copies are spectators, and whatever the equation names is added to them. Every structure has that same count, which stay whole on the slab but are arranged anew, and its energy is taken against the layer alone, as its own search arranged it, which needn't be the lowest way. What is added can squeeze the spectators into the rest of a small cell, which can cost more than on a wide face at this coverage. Only a metal atom that is added, bare or in a complex, may bond to spectators, and not if one of its ligands is their like. Any other bond to one counts as another species, and so as another step. Whether such a layer would form, or last at a process's temperature, isn't tested here.", "the_layer_alone_in_rev-vdW-DF2": {"copies_by_their_bonds": {"Cl to 3 Ru": 4, "Cl to 2 Ru": 2}}, "known_errors": ["Against 9 binding energies of H, O and small molecules on Ru, Rh and Ir, derived from measurements, the mean absolute error was 0.33 eV (29% of the mean size) in rev-vdW-DF2, 0.49 (43%) in r²SCAN+rVV10, 0.33 (29%) in optB88-vdW and 0.29 (25%) in RPBE. In rev-vdW-DF2, all of them were too strong. RPBE's error is mostly that of NH₃ and two alkanes, which it binds too weakly or not at all. In rev-vdW-DF2, 7 differences between them of over 0.2 eV (0.61 on average) were 25% off, and 100% had the right sign. So rev-vdW-DF2 missed our pass mark (0.2 eV and 25%, with differences under 50% off and 85% right in sign). Trends between faces are barely tested. No measured case had a halogen, a precursor or a large ligand, or was on Mo or a compound.", "That check is of clean faces. Among spectators only two values were checked, water's binding among O on Ru and CO's barrier to burning among O on Rh (with 0.44 of a layer, against the measured 0.5), and the mean absolute error was 0.18 eV (20% of the mean size) in rev-vdW-DF2, 0.33 (37%) in r²SCAN+rVV10, 0.18 (21%) in optB88-vdW and 0.27 (30%) in RPBE. These are too few for a pass.", "A lower arrangement may exist. A fragment that is no step's reactant has seldom had such a start.", "Of 161 random states and tops on covered faces, a search twice as long from another seed found one lower by over 0.1 eV for 29 (18%), by 1.12 eV at most, and only a higher one for 25. It found one for 1 of the 2 that had none.", "In 14 random cases with no spin in the narrower cells, VASP's r²SCAN+rVV10 gave the saddles' heights over their two ends within 0.008 eV of this program's on average (1.0% of their mean size), and 0.04 eV at worst."], "search": "The learned potential PET-MAD relaxed 72 starts, and then 32 changes to the lowest. Some were set aside, as it broke up (12 starts); it bonded to a spectator (10 starts). Another learned potential relaxed the lowest again. DFT relaxed 5 of the proposed structures.", "reaction": "2 CH4(g) + HI(g) → CH2CH2I* + 2.5 H2(g)", "its_energy_eV": {"covered": {"rev-vdW-DF2": 1.05, "r²SCAN+rVV10": 1.12, "optB88-vdW": 0.95, "RPBE": 2.73, "range": "1.78 eV, 122% of their mean size (0.17 eV without RPBE)", "signs": "agree"}}, "in_rev-vdW-DF2": {"bonded": "C to 1 Ru; I to 1 Ru", "bonds_to_the_slab_Å": {"C1–Ru(s)": [2.18], "I7–Ru(s)": [2.68]}, "own_bonds_Å": {"C1–H2": 1.1, "C1–H3": 1.1, "C1–C4": 1.5, "C4–H5": 1.09, "C4–H6": 1.1, "C4–I7": 2.21}, "bader_charge_e": 0.01, "bader_charges_e": {"C1": -0.18, "H2": 0.01, "H3": 0.04, "C4": -0.12, "H5": 0.07, "H6": 0.04, "I7": 0.14}, "work_function_eV": {"the_layer_alone": 5.26, "with_it": 4.93}, "wavenumbers_cm-1": "53 70 111 158 235 299 379 447 592 799 982 986 1045 1121 1209 1354 1405 2934 2956 2995 3061", "to_the_nearest_spectators_Å": ["H3–Cl(l) 2.67", "H2–Cl(l) 2.77", "I7–Cl(l) 3.59"], "structure_Å": "C1 0.00 0.00 2.21; H2 -0.94 -0.53 2.43; H3 -0.15 1.06 2.46; C4 1.08 -0.50 3.11; H5 2.05 0.00 3.00; H6 0.79 -0.55 4.17; I7 1.52 -2.62 2.66; Ru(s) 0.33 0.05 0.06; Ru(s) 1.70 -2.29 0.01; Cl(l) 1.99 2.65 2.32; Cl(l) -3.11 1.16 2.04; Cl(l) 4.47 -0.71 1.93"}, "notes": ["On the clean face it relaxed to C2H4* + I*."], "run_times": ["a search for a fragment's layers with the learned potential PET-MAD (77 atoms): 969 s on 16 vCPUs (AMD EPYC).", "anneals by molecular dynamics, and relaxations with a learned potential, and not DFT (70 atoms): 92 s on one shared H100.", "relaxations with a learned potential, and not DFT, 2 runs (70 to 77 atoms): 1 s each on one shared H100.", "rev-vdW-DF2 relaxation of a slab in our DFT code, 9 runs (70 to 77 atoms): 33 to 219 s each on 16 vCPUs (AMD EPYC, Intel Xeon).", "rev-vdW-DF2 single point on a slab in our DFT code, with a search for lower electronic states, 4 runs (70 to 77 atoms): 41 to 356 s each on 16 vCPUs (AMD EPYC, Intel Xeon).", "a search for a fragment's poses with the learned potential PET-MAD (71 atoms): 662 s on 16 vCPUs (AMD EPYC).", "a search for a fragment's poses among spectators with the learned potential PET-MAD (77 atoms): 342 s on 16 vCPUs (AMD EPYC).", "r²SCAN+rVV10 single point on a slab in our DFT code, with a search for lower electronic states, 2 runs (70 to 77 atoms): 159 to 306 s each on 16 vCPUs (Intel Xeon).", "optB88-vdW single point on a slab in our DFT code, with a search for lower electronic states, 2 runs (70 to 77 atoms): 43 to 62 s each on 16 vCPUs (AMD EPYC).", "RPBE single point on a slab in our DFT code, with a search for lower electronic states, 2 runs (70 to 77 atoms): 26 to 62 s each on 16 vCPUs (AMD EPYC, Intel Xeon).", "rev-vdW-DF2 force constants of an adsorbate by finite differences in our DFT code, 2 runs (77 atoms): 217 to 332 s each on 16 vCPUs (AMD EPYC)."]}